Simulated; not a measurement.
{"formula": "Y2CuSb", "space_group": "Amm2", "property": "Mössbauer parameters", "of": {"nucleus": "121Sb"}, "method": {"name": "r²SCAN", "program": "dft", "known_error": "In our tests its isomer shifts missed 16 measured ones by 0.5 mm/s on average, and its quadrupole couplings missed 83 measured ones of various elements, three of them Sb's, by 10% in the median."}, "notes": ["The parameters are for atoms at rest. Velocities are for the γ ray of 37.13 keV. The coupling is eQVzz, for the ground level's tabulated quadrupole moment Q of −543 mb (Stone, IAEA, INDC(NDS)-0833, 2021).", "The hyperfine field rests on the calculated magnetic order, leaves out its orbital and dipolar parts, and isn't given as a value. At Sb in Pd₂MnSb it was 15% too large (Phys. Rev. C 13, OSTI 7362589).", "The isomer shift is against InSb, from the density at the nucleus by a straight line that is fitted to the measured shifts of 16 sites. In our tests that line put InSb itself at +0.47 mm/s, and not at zero. How well it ranks similar crystals hasn't been tested.", "Spin–orbit coupling is left out, which can move the gradients at and beside Sb. In our tests it moved some heavy elements' by next to nothing, and Bi's in Bi₂Se₃ by over half.", "The gradients are those of the magnetic state, whose order, uneven filling of the orbitals or slight distortion can give a site a gradient or an asymmetry that the structure's symmetry forbids.", "The remaining notes are on the crystal's structure and ground state.", "r²SCAN can give a metal moments that are too large, or that the real one lacks, and can choose the wrong order."], "values": {"sites": {"Sb": {"isomer_shift_mm_per_s": 1.91, "quadrupole_coupling_mm_per_s": 3.33, "Vzz_1e21_V_per_m2": -7.59, "asymmetry": 0.34, "Vzz_axis": "along b", "contact_hyperfine_field_T": null}}}, "structure": {"cell": {"a": 4.182, "b": 4.192, "c": 11.229}, "sites": [["Y", "2a", 0, 0, 0], ["Y", "2b", 0.5, 0, 0.2946], ["Cu", "2a", 0, 0, 0.7366], ["Sb", "2b", 0.5, 0, 0.5809]], "relaxed_in": "r²SCAN", "starting_structure": "a calculated one from the Alexandria database"}, "ground_state": {"method": "r²SCAN", "program": "dft", "energy_above_hull_meV_per_atom": 53, "magnetic_order": "antiferromagnetic"}, "notes_on_the_results": {"notes": ["At Sb the calculation gives a contact hyperfine field of size 0.4 T.", "By Löwdin's projections, Sb's valence shell holds 1.50 s and 4.02 p electrons, of which the p orbital along the axis of Vzz holds 1.35 electrons, and the two across it 1.33 each on average. These counts move charge from anions to cations, so they compare only between sites with like neighbours, and to about 0.03 electron. In our tests an imbalance of under 0.2 electron followed the gradient poorly. In a few test crystals an s electron was worth about −19 mm/s of shift, and a p electron +1."]}, "run_times": {"this_property": ["r²SCAN single point with electric field gradients, 2 runs (8 atoms, spin-polarised): 48 s (968 k-points) and 85 s (1,960 k-points) on 16 vCPUs (AMD EPYC).", "r²SCAN single point (8 atoms, 1,080 k-points, spin-polarised): 90 s on 16 vCPUs (AMD EPYC).", "Together these used 59 vCPU-minutes."]}}